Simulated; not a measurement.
{"formula": "Ca2GaBiP", "space_group": "P2_1/m", "property": "plasma frequency and Fermi velocity", "method": {"name": "r²SCAN+rVV10", "program": "The DFT code and BoltzTraP2 26.3.1", "known_error": "In our tests on 28 metals, its plasma frequencies missed the measured ones by 13% in the median and were mostly too high, most of all in the magnets Fe and FeSn, at 1.7 and 2.6 times the measured."}, "notes": ["BoltzTraP2 interpolated the bands from 216 irreducible k-points. The sums over the Fermi surface are at 300 K, without spin–orbit coupling. The plasma frequency is Drude's, unscreened. All electrons are taken to have one mean free path λ, which isn't calculated. Correlations that make electrons heavier are left out."], "values": {"plasma_frequency_eV": 2.17, "rms_fermi_velocity_1e5_m_per_s": 3.5, "resistivity_times_mean_free_path_1e-16_ohm_m2": 39.4, "lowest_plasma_frequency_eV": 1.5, "highest_plasma_frequency_eV": 2.77, "resistivity_times_mean_free_path_along_best_axis_1e-16_ohm_m2": 26.9, "resistivity_times_mean_free_path_along_worst_axis_1e-16_ohm_m2": 75.8}, "structure": {"cell": {"a": 7.182, "b": 4.273, "c": 9.347, "beta": 106.95}, "sites": [["Ca", "2e", 0.2181, 0.25, 0.4797], ["Ca", "2e", 0.2303, 0.25, 0.8859], ["Ga", "2e", 0.4955, 0.25, 0.2912], ["Bi", "2e", 0.7379, 0.25, 0.8299], ["P", "2e", 0.8238, 0.25, 0.3201]], "relaxed_in": "r²SCAN+rVV10", "starting_structure": "a calculated one from the Alexandria database"}, "ground_state": {"method": "r²SCAN+rVV10", "program": "dft", "energy_above_hull_meV_per_atom": 110, "magnetic_order": "none"}, "notes_on_the_results": {"notes": ["The plasma frequency is 2.77 eV along b, 2.06 at 17° from the normal to the bc plane and 1.50 at 17° from c, with a root mean square of 2.17. On their own k-mesh, these sums have 0.41 states per eV and atom at the Fermi level.", "The resistivity times λ is 26.9 × 10⁻¹⁶ Ω m² along b, 38.7 at 19° from [101] and 75.8 at 4° from [10−1], with a harmonic mean of 39.4."]}, "run_times": {"this_property": ["r²SCAN+rVV10 single point with band energies, 3 runs (10 atoms, 168 k-points): from 8 s (bands at 216 k-points) to 14 s (bands at 80 k-points) on 16 vCPUs, summing to 32 s.", "BoltzTraP2, band interpolation and Boltzmann transport, 2 runs (10 atoms, 3 bands): 2 s (80 irreducible k-points) and 2 s (216 irreducible k-points) on 4 vCPUs (Intel Xeon).", "Together these used 8.8 vCPU-minutes."]}}